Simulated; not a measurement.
{"material": "amorphous SiO₂/largely crystalline HfO₂ with an oxide layer of 75% Dy and 25% Sn", "family": "dipole layers between amorphous silica and largely crystalline hafnia", "design": {"dopant": "Dy", "codopant": "Sn", "share": 25}, "added_cations_1e14_per_cm2": {"Dy": 5.44, "Sn": 1.81}, "method": "Learned potentials made this structure. NEP89 quenched the two films, and PET-MAD relaxed them, and then, with every mass set to 25 u, melted the middle of the stack at 5000 K, held it at 3200 K for 4.5 ps, cooled it to 1400 K in 9 ps and then to 100 K, and relaxed it. r²SCAN in our DFT code at 500 eV (PAW, Γ point, dipole correction) then relaxed it for up to 12 steps, towards 0.12 eV/Å. Atoms tagged 0 stayed where the potentials put them, and those tagged 2 moved as one body. The undoped stacks' and crystalline oxides' values were calculated beforehand in our DFT code, with the same PAW files. A threshold shift is the vacuum step of a blank, which is the same stack with a layer of HfO₂, less this stack's. The learned potential is poor for open 4f shells, so it melted Y in place of Dy, and only the DFT relaxation tells the two apart. There Dy is trivalent, with its 4f electrons held in the core, so their levels are left out of the gap.", "check_against_measurements": "This method missed its check: for six elements, differences between mean shifts were 0.32 V off, where 0.25 was allowed and predicting no change gives 0.44. That supports a large change's direction, and not its size. The other quantities are unchecked. Measured with Dy alone, in other stacks: about −0.25 V from a 1 nm cap, of which an unknown share reached the interface (Van Elshocht et al., Journal of Vacuum Science and Technology B 27, 209, 2009). No measured shift was compared for Sn.", "limits": "There is no silicon channel, gate metal or fixed charge, and the layer was put at the interface by hand. The potentials have no explicit long-range electrostatics. PET-MAD's energies favour large dipoles more than r²SCAN's do, so it probably exaggerates differences between layers. The slab's free faces can set its gap. The melt's height is fixed by an assumed volume for each oxide, which the added thickness mostly repeats.", "note": "This is one small glass. Its step scatters from glass to glass by 0.6 to 1.2 V, depending on the layer, so only the mean of many is a prediction. A state's shares are as our DFT code divides it among the atoms, and another division would give other shares.", "caution": "Some of these results are doubtful; see the notes after them.", "zero_of_the_shifts": "The blank only adds HfO₂ to HfO₂, which should shift nothing, yet its vacuum step lies 0.26 ± 0.05 V from that of the stack with no layer, for an unknown cause. So the zero of these shifts is unsure by about that much, and those from the blank were mostly more negative than the measured ones. This layer's mean shift is negative from the blank and positive from the stack with no layer, so the calculation doesn't show which way it moves a threshold.", "threshold_shift_of_all_cells_V": {"mean": -0.245, "standard_error": 0.073, "cells": 123, "mean_from_the_stack_with_no_layer": 0.01}, "r2SCAN": {"vacuum_step_hafnia_less_silica_eV": -1.43, "slab_gap_eV": 2.69, "highest_filled_state_shares": {"O": 0.96, "Si": 0.02, "Hf": 0.01, "Sn": 0.0, "Dy": 0.02}, "lowest_empty_state_shares": {"O": 0.56, "Si": 0.07, "Hf": 0.0, "Sn": 0.35, "Dy": 0.02}, "threshold_shift_V": 0.007, "largest_force_left_eV_per_angstrom": 0.072, "dopants": {"Dy": {"effective_coordination_number": 4.96, "oxygen_bond_angstrom": 2.233, "share_of_its_oxygens_on_Si": 0.65, "share_of_its_oxygens_on_Hf": 0.42}, "Sn": {"effective_coordination_number": 4.59, "oxygen_bond_angstrom": 2.024, "share_of_its_oxygens_on_Si": 0.5, "share_of_its_oxygens_on_Hf": 0.4}}, "Si_O_Si_bridges": 38, "oxygens_on_one_Si": 20, "O_O_bonds": 0}, "structure_from_the_learned_potentials": {"cell_angstrom": [10.5, 10.5, 29.0], "elements": "O O Si O O O O O O Si Si O Si Si Si O O O Si O O O Si O O O Si Si O O Si O O O Si O Si O O Si O O O O O Si O Si O Si Si O O Si Si Si O O O O O Si O O O O Si Si O O O O Hf Hf O Hf O O Hf O Hf O O Hf Hf O Hf O Hf O O O O O O Hf O O O O O Hf O Hf O O Hf Hf O O Hf O O O O O O O O O Hf O O O O Hf O O Hf Hf Hf O O Hf O Hf Hf O O O O O Hf O O Sn Dy Dy Dy Dy O O O O O O O Dy Sn Dy O O O O O", "tags": "100001000111110101000100000111101001000111011101100111001001000100101010111212121111222121222211111122111121212122212122121122121111222222221122111111111111111111111", "positions_angstrom": [[5.29, 4.511, 10.034], [2.27, 1.735, 8.285], [4.449, 5.534, 6.088], [8.019, 7.15, 5.095], [8.524, 3.012, 6.319], [0.831, 4.464, 10.306], [5.318, 6.712, 5.347], [0.569, 9.319, 8.535], [6.514, 10.289, 7.585], [2.672, 0.704, 9.611], [4.226, 5.357, 10.919], [5.824, 8.484, 9.606], [2.61, 5.624, 13.908], [1.401, 2.458, 13.975], [6.81, 8.898, 8.403], [2.545, 6.49, 12.571], [5.598, 1.404, 5.722], [8.336, 9.031, 9.04], [6.651, 0.181, 5.987], [6.735, 7.722, 7.293], [9.37, 0.597, 7.739], [2.403, 1.974, 12.79], [8.494, 4.187, 7.432], [1.124, 5.967, 8.21], [9.398, 8.479, 6.786], [2.342, 7.92, 7.064], [1.857, 1.486, 6.697], [9.803, 3.801, 10.078], [3.667, 1.626, 10.568], [4.653, 8.671, 15.335], [0.544, 7.512, 14.442], [7.057, 4.287, 8.132], [9.948, 4.303, 15.873], [2.818, 5.676, 5.993], [5.484, 4.293, 8.477], [3.604, 4.139, 11.812], [4.62, 2.615, 6.22], [8.17, 0.663, 5.55], [8.886, 5.684, 7.016], [5.227, 8.276, 11.103], [10.477, 1.916, 13.531], [6.157, 9.16, 12.09], [1.88, 10.378, 6.465], [5.112, 6.653, 11.487], [9.729, 2.335, 10.712], [1.448, 5.849, 9.782], [4.791, 5.529, 7.683], [4.812, 9.667, 16.577], [3.751, 8.899, 11.245], [1.972, 9.331, 7.699], [1.638, 6.504, 6.744], [8.841, 4.949, 10.68], [1.793, 4.152, 14.126], [7.612, 8.992, 12.863], [9.27, 1.555, 6.415], [6.573, 7.714, 5.673], [3.048, 5.983, 9.987], [0.367, 1.914, 6.138], [4.869, 4.063, 5.488], [4.958, 2.364, 13.062], [4.868, 2.918, 7.821], [9.285, 6.987, 6.133], [3.149, 9.836, 8.691], [1.253, 8.804, 13.557], [9.59, 3.572, 8.46], [6.321, 9.27, 5.2], [3.758, 2.477, 12.01], [9.541, 9.507, 8.042], [1.582, 0.006, 10.723], [3.066, 2.214, 5.9], [0.772, 7.181, 10.585], [0.346, 6.641, 5.742], [4.834, 4.598, 19.727], [8.372, 4.272, 19.744], [1.287, 8.498, 18.159], [3.163, 0.67, 22.368], [8.581, 2.941, 17.995], [8.412, 9.761, 21.889], [5.024, 9.935, 19.732], [6.661, 7.356, 23.902], [10.126, 1.611, 18.365], [6.717, 0.477, 20.245], [1.169, 3.045, 17.905], [6.728, 1.668, 18.149], [10.162, 5.917, 22.379], [3.158, 4.543, 23.853], [8.416, 3.253, 23.475], [3.548, 0.259, 16.502], [4.914, 8.504, 23.473], [6.599, 8.468, 19.779], [1.414, 7.033, 22.087], [4.911, 1.788, 22.082], [4.913, 7.036, 22.084], [3.16, 9.794, 23.836], [4.688, 8.87, 18.043], [8.381, 9.489, 19.833], [1.665, 2.041, 15.519], [6.804, 4.971, 15.063], [6.57, 2.784, 16.472], [10.212, 8.406, 20.181], [10.161, 7.356, 23.902], [3.163, 5.916, 22.379], [3.147, 10.43, 20.289], [1.428, 4.357, 19.68], [10.226, 6.624, 13.431], [1.541, 0.639, 18.282], [6.662, 5.92, 22.376], [3.096, 1.983, 17.705], [10.166, 2.103, 23.896], [8.25, 5.539, 18.048], [8.413, 8.507, 23.474], [6.53, 3.264, 19.494], [8.418, 4.512, 21.896], [1.417, 1.787, 22.077], [1.408, 9.759, 21.889], [3.465, 3.553, 16.529], [6.665, 9.799, 23.845], [6.248, 10.49, 16.754], [4.918, 9.76, 21.89], [10.167, 4.545, 23.853], [1.316, 9.72, 19.772], [3.162, 2.1, 23.902], [6.753, 5.709, 20.255], [1.152, 5.566, 17.969], [4.908, 4.509, 21.896], [4.912, 3.252, 23.477], [10.175, 0.45, 20.128], [6.663, 4.546, 23.847], [1.336, 4.303, 16.328], [6.659, 7.002, 18.319], [10.347, 7.128, 18.608], [3.092, 5.619, 20.286], [8.411, 7.036, 22.085], [10.164, 0.668, 22.369], [6.662, 2.106, 23.898], [1.413, 8.503, 23.474], [6.662, 0.67, 22.37], [3.165, 7.353, 23.905], [10.162, 9.797, 23.844], [8.414, 1.787, 22.082], [10.16, 5.739, 20.143], [5.191, 5.7, 18.14], [1.415, 3.252, 23.475], [1.413, 4.508, 21.894], [10.031, 0.501, 16.613], [8.054, 4.244, 16.408], [9.119, 6.785, 11.682], [1.355, 10.028, 16.258], [5.886, 6.991, 14.655], [8.294, 9.514, 16.263], [7.736, 9.799, 14.222], [10.171, 3.192, 19.933], [7.514, 7.362, 13.124], [8.667, 8.182, 18.215], [3.247, 3.256, 19.378], [10.381, 8.299, 15.686], [4.136, 5.455, 14.4], [10.23, 0.689, 11.819], [2.005, 8.292, 11.759], [5.089, 3.484, 14.941], [6.932, 7.575, 16.445], [1.723, 6.448, 15.08], [4.798, 1.216, 18.612], [8.315, 0.377, 18.348], [8.917, 9.234, 11.896]]}, "structure_after_r2SCAN": {"cell_angstrom": [10.5, 10.5, 29.0], "elements": "O O Si O O O O O O Si Si O Si Si Si O O O Si O O O Si O O O Si Si O O Si O O O Si O Si O O Si O O O O O Si O Si O Si Si O O Si Si Si O O O O O Si O O O O Si Si O O O O Hf Hf O Hf O O Hf O Hf O O Hf Hf O Hf O Hf O O O O O O Hf O O O O O Hf O Hf O O Hf Hf O O Hf O O O O O O O O O Hf O O O O Hf O O Hf Hf Hf O O Hf O Hf Hf O O O O O Hf O O Sn Dy Dy Dy Dy O O O O O O O Dy Sn Dy O O O O O", "tags": "100001000111110101000100000111101001000111011101100111001001000100101010111212121111222121222211111122111121212122212122121122121111222222221122111111111111111111111", "positions_angstrom": [[5.32, 4.529, 10.035], [2.27, 1.735, 8.285], [4.449, 5.534, 6.088], [8.019, 7.15, 5.095], [8.524, 3.012, 6.319], [0.847, 4.521, 10.319], [5.318, 6.712, 5.347], [0.569, 9.319, 8.535], [6.514, 10.289, 7.585], [2.702, 0.706, 9.585], [4.258, 5.409, 10.892], [5.787, 8.501, 9.562], [2.796, 5.597, 13.695], [1.568, 2.462, 13.85], [6.81, 8.898, 8.403], [2.671, 6.536, 12.41], [5.598, 1.404, 5.722], [8.331, 9.022, 9.025], [6.651, 0.181, 5.987], [6.735, 7.722, 7.293], [9.37, 0.597, 7.739], [2.567, 1.931, 12.698], [8.494, 4.187, 7.432], [1.124, 5.967, 8.21], [9.398, 8.479, 6.786], [2.342, 7.92, 7.064], [1.857, 1.486, 6.697], [9.835, 3.814, 10.066], [3.737, 1.637, 10.458], [4.852, 8.7, 15.047], [0.716, 7.43, 14.374], [7.057, 4.287, 8.132], [10.18, 4.33, 15.618], [2.818, 5.676, 5.993], [5.484, 4.293, 8.477], [3.605, 4.164, 11.743], [4.62, 2.615, 6.22], [8.17, 0.663, 5.55], [8.886, 5.684, 7.016], [5.301, 8.318, 11.09], [10.62, 1.973, 13.442], [6.327, 9.182, 11.994], [1.88, 10.378, 6.465], [5.182, 6.692, 11.454], [9.817, 2.341, 10.682], [1.505, 5.877, 9.766], [4.791, 5.529, 7.683], [5.021, 9.688, 16.294], [3.861, 8.988, 11.324], [1.972, 9.331, 7.699], [1.638, 6.504, 6.744], [8.836, 4.925, 10.656], [1.962, 4.148, 13.934], [7.816, 9.04, 12.696], [9.27, 1.555, 6.415], [6.573, 7.714, 5.673], [3.11, 5.999, 9.902], [0.367, 1.914, 6.138], [4.869, 4.063, 5.488], [5.142, 2.404, 12.829], [4.868, 2.918, 7.821], [9.285, 6.987, 6.133], [3.149, 9.836, 8.691], [1.395, 8.781, 13.564], [9.59, 3.572, 8.46], [6.321, 9.27, 5.2], [3.867, 2.494, 11.882], [9.541, 9.507, 8.042], [1.643, -0.011, 10.734], [3.066, 2.214, 5.9], [0.863, 7.232, 10.542], [0.346, 6.641, 5.742], [5.058, 4.614, 19.413], [8.614, 4.302, 19.44], [1.582, 8.521, 17.874], [3.397, 0.684, 22.054], [8.822, 2.954, 17.688], [8.647, 9.775, 21.575], [5.249, 9.968, 19.419], [6.896, 7.37, 23.588], [10.361, 1.618, 18.059], [6.952, 0.502, 19.924], [1.393, 3.08, 17.671], [6.953, 1.684, 17.869], [10.396, 5.931, 22.065], [3.393, 4.557, 23.538], [8.65, 3.266, 23.161], [3.772, 0.287, 16.204], [5.148, 8.518, 23.159], [6.814, 8.506, 19.471], [1.648, 7.047, 21.772], [5.145, 1.802, 21.768], [5.147, 7.049, 21.77], [3.395, 9.807, 23.522], [4.862, 8.897, 17.752], [8.611, 9.505, 19.528], [1.876, 2.034, 15.374], [7.014, 4.988, 14.813], [6.808, 2.783, 16.18], [10.458, 8.432, 19.855], [10.395, 7.369, 23.588], [3.397, 5.93, 22.065], [3.38, 10.473, 19.984], [1.652, 4.381, 19.402], [10.402, 6.577, 13.336], [1.77, 0.658, 17.988], [6.896, 5.934, 22.062], [3.301, 1.996, 17.402], [10.401, 2.117, 23.581], [8.455, 5.546, 17.725], [8.647, 8.521, 23.16], [6.766, 3.294, 19.188], [8.652, 4.526, 21.582], [1.651, 1.801, 21.763], [1.642, 9.773, 21.574], [3.691, 3.586, 16.258], [6.899, 9.813, 23.531], [6.465, 10.487, 16.484], [5.152, 9.774, 21.576], [10.402, 4.559, 23.539], [1.559, 9.746, 19.473], [3.397, 2.114, 23.588], [6.99, 5.743, 19.94], [1.402, 5.609, 17.709], [5.142, 4.523, 21.582], [5.146, 3.266, 23.163], [10.401, 0.467, 19.817], [6.897, 4.56, 23.533], [1.563, 4.35, 16.112], [6.881, 7.015, 18.038], [10.596, 7.182, 18.264], [3.328, 5.654, 19.976], [8.645, 7.05, 21.771], [10.399, 0.682, 22.055], [6.897, 2.12, 23.584], [1.647, 8.517, 23.159], [6.897, 0.684, 22.056], [3.399, 7.367, 23.591], [10.396, 9.811, 23.53], [8.648, 1.801, 21.768], [10.374, 5.773, 19.817], [5.414, 5.712, 17.824], [1.65, 3.266, 23.161], [1.647, 4.522, 21.58], [10.286, 0.436, 16.338], [8.287, 4.247, 16.118], [9.262, 6.758, 11.602], [1.612, 9.968, 16.005], [6.043, 6.981, 14.432], [8.498, 9.53, 16.028], [8.088, 9.973, 13.951], [10.383, 3.207, 19.652], [7.722, 7.432, 13.043], [8.866, 8.182, 17.95], [3.479, 3.286, 19.081], [10.562, 8.125, 15.671], [4.329, 5.45, 14.158], [10.254, 0.696, 11.801], [2.078, 8.39, 11.695], [5.311, 3.498, 14.703], [7.126, 7.627, 16.171], [1.951, 6.401, 14.925], [5.023, 1.251, 18.31], [8.545, 0.393, 18.036], [9.093, 9.174, 11.679]]}, "notes_on_the_results": {"known_limit": "Where our DFT code holds a lanthanide's 4f shell in the core, it uses pslibrary's PAW files with an added f projector. That projector was set by agreement with VASP, so a repeat in VASP isn't wholly independent. "}, "run_times": ["melt and quench of 2 cells with the learned potential PET-MAD, 64 runs (165 atoms): 2,145 to 5,283 s each on 4 vCPUs (AMD EPYC, Intel Xeon).", "r²SCAN relaxation in our DFT code, 126 runs (165 atoms): 118 to 1,327 s each on 16 vCPUs (AMD EPYC, Intel Xeon).", "HSE06 single point in our DFT code, 4 runs (165 atoms): 868 to 1,175 s each on 16 vCPUs (AMD EPYC, Intel Xeon)."]}